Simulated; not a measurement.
{"formula": "LuFe2", "space_group": "Fd-3m", "property": "magnetic moments under pressure", "method": {"name": "r²SCAN, from cells of slightly less and more volume with the shape and atoms relaxed, at 0 K", "program": "dft", "known_error": "In our tests of r²SCAN on three strongly magnetic metals, the net moment's fall with pressure was within 12% of the measured one in two of them, but three times too small in YFe₂, and in 29 crystals whose d ln m/d ln V was 1 or more, another meta-GGA found no magnetic order in half, and typically differed by a factor of two in the rest."}, "notes": ["The remaining notes are on the crystal's structure and ground state.", "r²SCAN puts the magnetic metals Cr, Fe and Co too low in energy beside many of their compounds, so one that has been made can seem unstable, most of all where that element is among its competing phases.", "r²SCAN can give a metal moments that are too large, or that the real one lacks, and can choose the wrong order."], "values": {"log_moment_slope_with_log_volume": 0.92, "hydrostatic_bulk_modulus_GPa": 103}, "structure": {"origin_choice": 2, "cell": {"a": 7.214}, "sites": [["Lu", "8a", 0.125, 0.125, 0.125], ["Fe", "16d", 0.5, 0.5, 0.5]], "relaxed_in": "r²SCAN", "starting_structure": "a calculated one from the Materials Project"}, "ground_state": {"method": "r²SCAN", "program": "dft", "energy_above_hull_meV_per_atom": 5, "magnetic_order": "ferromagnetic"}, "notes_on_the_results": {"notes": ["With 2% less and more volume (steps of 0.02 in ln V), and the shape and atoms relaxed, in the same magnetic order, the pressure changes by +2.16 and −1.97 GPa, which is a bulk modulus of 103 GPa.", "The integral of the spin density's size, which is 2.12 μB per atom, changes by −1.84% when squeezed and by +1.84% when stretched, so d ln m/d ln V is 0.92. The net moment changes by −0.043 and +0.042 μB per formula unit."]}, "run_times": {"this_property": ["r²SCAN relaxation in a fixed cell, 3 runs (6 atoms, 1,024 k-points, spin-polarised, 1 step): 7 to 9 s each on 16 vCPUs (AMD EPYC), summing to 25 s."]}}